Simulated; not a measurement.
{"formula": "Ca8P5Br", "space_group": "I-4", "property": "relaxed structure and formation energy", "method": {"name": "r²SCAN", "program": "dft", "known_error": "On compounds other than oxides and halides in our tests, it missed measured formation enthalpies by 0.06 eV per atom and volumes by 1.6% on average. Its competing phases and elements may have used any of our builds. Put on one zero, their energies agreed within 0.13 meV per atom in nine of ten, but about one magnetic run in fifty ended in another state."}, "notes": ["A learned potential took the relaxation's first steps, and DFT finished it. No distortion of lower symmetry was looked for, except any that an order of spins or orbitals brings, so the crystal may be unstable against one.", "The hull is built from a list of measured and predicted phases of these elements, in the same method. Most of those were relaxed by a learned potential and then loosely by DFT, which in a few left the potential's cell as it was.", "A label such as Ca1 counts that element's sites, in the structure's order.", "The formation energy is relative to fcc Ca, black P (measured enthalpies usually start from red P or else from white P, which lies higher) and solid Br₂.", "Our list of phases has no other structure of this formula, so none was compared.", "The gap in r²SCAN is typically 20 to 30% too narrow, by our tests."], "values": {"formation_energy_eV_per_atom": -1.47, "energy_above_hull_meV_per_atom": 0, "cohesive_energy_eV_per_atom": 3.96, "band_gap_eV": 2.03, "gap_is_direct": true, "least_direct_gap_eV": 2.03, "density_g_per_cm3": 2.72, "volume_Å3_per_atom": 24.21, "magnetic_order": "none", "dimensions_of_bonding": 3, "is_polar": false, "nearest_neighbours_Å": {"Ca–P": 2.82, "Ca–Br": 3.04}, "neighbours": {"Ca1": "5 P at 2.82 to 3.32 Å, 1 Ca at 3.33 Å and 1 Br at 3.33 Å [CaP₅Br octahedron, uneven bonds, angles 76 to 108°]", "Ca2": "5 P at 2.86 to 3.15 Å and 1 Br at 3.04 Å [CaP₅Br octahedron, uneven bonds, angles 80 to 110°]", "P1": "8 Ca (4 at 2.85 and 4 at 3.14 Å)", "P2": "8 Ca at 2.82 to 3.32 Å", "Br": "8 Ca (4 at 3.04 and 4 at 3.33 Å)"}, "shortest_distances_of_other_pairs_Å": {"Ca–Ca": 3.21}, "lowest_mixture_of_other_formulas": [{"formula": "Ca3P2", "space_group": "C2/m", "share_of_atoms": 0.714, "formation_energy_eV_per_atom": -1.334, "structure_is_from": "OQMD"}, {"formula": "Ca2PBr", "space_group": "R-3m", "share_of_atoms": 0.286, "formation_energy_eV_per_atom": -1.804, "structure_is_by_analogy": true}], "energy_above_that_mixture_meV_per_atom": -1}, "structure": {"cell": {"a": 8.803, "c": 8.749}, "sites": [["Ca", "8g", 0.0691, 0.3081, 0.9292], ["Ca", "8g", 0.0736, 0.1671, 0.3085], ["P", "2a", 0, 0, 0], ["P", "8g", 0.1341, 0.248, 0.6194], ["Br", "2c", 0, 0.5, 0.25]], "relaxed_in": "r²SCAN", "before_relaxation": {"source": "a guess, made by putting other elements into another crystal's structure, and relaxing or resizing it with learned potentials", "space_group": "I-4", "cell": {"a": 8.801, "c": 8.741}, "sites": [["Ca", "8g", 0.0706, 0.3084, 0.9282], ["Ca", "8g", 0.0717, 0.1676, 0.3067], ["P", "2a", 0, 0, 0], ["P", "8g", 0.1341, 0.2489, 0.6182], ["Br", "2c", 0, 0.5, 0.25]]}}, "notes_on_the_results": {"notes": ["Through its 5 P and 1 Br, each Ca shares faces with 5 Ca, edges with 6 Ca, and corners with 15 Ca (Ca–P/Br–Ca 126 to 164°).", "The relaxed crystal is itself among the listed phases, one built by analogy with a form of Ba₈P₅Br.", "No moments survive from a start with parallel spins.", "The band gap is direct, at Γ. The conduction bands are as low at the zone-boundary point k = (0.5, 0.5, 0), to within 0.01 eV. Here k is in the reciprocal axes of the conventional cell."]}, "run_times": {"relaxation_and_ground_state": ["The learned potential PET-MAD, first guess at the structure, which DFT may not use (14 atoms): 11 s on 4 vCPUs (Intel Xeon).", "r²SCAN single point, 2 runs (14 atoms): 20 s (3×3×3 k-mesh, spin-polarised) and 23 s (108 k-points) on 4 vCPUs (Intel Xeon).", "r²SCAN relaxation (14 atoms, 3×3×3 k-mesh, 4 steps): 17 s on 4 vCPUs (Intel Xeon).", "r²SCAN single point with band energies, 2 runs (14 atoms, 3×3×3 k-mesh): 17 s (bands at 9 k-points) and 34 s (bands at 44 k-points) on 4 vCPUs (Intel Xeon).", "Together these used 8.1 vCPU-minutes."]}}